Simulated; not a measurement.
{"formula": "LiZnN", "space_group": "F-43m", "property": "relaxed structure and ground state", "method": {"name": "r²SCAN", "program": "VASP 6.6.1", "in_general": "The crystal is relaxed with density functional theory in VASP, a plane-wave PAW code, using r²SCAN, a meta-GGA functional, with spin. DFT starts from a learned potential's guess (PET-MAD or PET-OMat) where that lies near the starting structure, and from the starting structure too where the guess goes far. A few collinear magnetic orders are tried wherever a moment survives, and the relaxation keeps the starting symmetry unless such an order lowers it. All this is at 0 K, for perfectly ordered crystals, without zero-point energy, spin–orbit coupling, a Hubbard U or long-range dispersion forces. VASP gives the energies, forces and stresses, and our own optimiser moves the atoms and the cell, with the stress corrected for the finite cutoff."}, "structure": {"cell": {"a": 4.87}, "sites": [["Li", "4a", 0, 0, 0], ["Zn", "4b", 0.5, 0.5, 0.5], ["N", "4c", 0.25, 0.25, 0.25]], "relaxed_in": "r²SCAN", "starting_structure": "a measured one from the Crystallography Open Database", "before_relaxation": {"space_group": "F-43m", "cell": {"a": 4.877}, "sites": [["Li", "4a", 0, 0, 0], ["Zn", "4b", 0.5, 0.5, 0.5], ["N", "4c", 0.25, 0.25, 0.25]]}}, "values": {"volume_Å3_per_atom": 9.63, "density_g_per_cm3": 4.96, "formation_energy_eV_per_atom": -0.386, "cohesive_energy_eV_per_atom": 2.99, "band_gap_eV": 1.04, "least_direct_gap_eV": 1.04, "magnetic_order": "none"}, "measured": ["Measured at an unlisted temperature: a = 4.877 Å (Juza and Hund, Naturwissenschaften 33, 121, 1946; COD 1528616). Cells that old were often given in kX units, and so may be 0.2% too short. The relaxed volume is 0.4% smaller."], "notes_on_the_results": {"notes": ["Relaxed LiZnN: space group F-43m, 3 atoms in the primitive cell, 9.63 Å³ per atom, 4.96 g/cm³", "Neighbours: Li has 4 N at 2.11 Å and 6 Zn at 2.44 Å [LiN₄ tetrahedron]. Zn has 4 N at 2.11 Å and 6 Li at 2.44 Å [ZnN₄ tetrahedron]. N has 4 Zn at 2.11 Å and 4 Li at 2.11 Å [NZn₄Li₄ cube]. The shortest Li–Li distance is 3.44 Å and Zn–Zn 3.44 Å.", "Formation energy: −0.386 eV per atom, from bcc Li (space group Im-3m), hcp Zn (space group P6_3/mmc) and N₂ molecules.", "Magnetism: no moments survive from a start with parallel spins.", "Band gap (r²SCAN): 1.04 eV, direct, at Γ."]}, "run_times": {"this_calculation": ["VASP, r²SCAN single point, 2 runs (3 atoms): 21 s (6×6×6 k-mesh, spin-polarised, light settings) and 26 s (9×9×9 k-mesh) on 4 vCPUs (AMD EPYC).", "The learned potential PET-OMat, finite-difference Hessian to precondition DFT's relaxation (3 atoms): 9 s on 4 vCPUs (Intel Xeon).", "VASP, r²SCAN relaxation (3 atoms, 6×6×6 k-mesh, 2 steps): 29 s on 4 vCPUs (AMD EPYC).", "VASP, r²SCAN single point with band energies (3 atoms, 7×7×7 k-mesh, bands at 74 k-points): 39 s on 4 vCPUs (AMD EPYC).", "Together these used 8.3 vCPU-minutes."]}}